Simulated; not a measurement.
{"material": "amorphous SiO₂/largely crystalline HfO₂ with an oxide layer of 50% Al and 50% Ge", "family": "dipole layers between amorphous silica and largely crystalline hafnia", "design": {"dopant": "Ge", "codopant": "Al", "share": 50}, "added_cations_1e14_per_cm2": {"Al": 3.63, "Ge": 3.63}, "method": "Learned potentials made this structure. NEP89 quenched the two films, and PET-MAD relaxed them, and then, with every mass set to 25 u, melted the middle of the stack at 5000 K, held it at 3200 K for 4.5 ps, cooled it to 1400 K in 9 ps and then to 100 K, and relaxed it. r²SCAN at 500 eV (PAW, Γ point, dipole correction) then relaxed it for up to 12 steps, towards 0.12 eV/Å. Atoms tagged 0 stayed where the potentials put them, and those tagged 2 moved as one body. The undoped stacks' and crystalline oxides' values were calculated beforehand in the DFT code, with the same PAW files. A threshold shift is the vacuum step of a blank, which is the same stack with a layer of HfO₂, less this stack's.", "check_against_measurements": "This method missed its check: for six elements, differences between mean shifts were 0.32 V off, where 0.25 was allowed and predicting no change gives 0.44. That supports a large change's direction, and not its size. The other quantities are unchecked. Measured with Al alone, in other stacks: +40 mV for each 10¹⁴/cm² (Suarez-Segovia et al., IEEE Electron Device Letters), and +0.12 V for 0.56 nm of its oxide (Zheng et al., IEEE Transactions on Electron Devices, 2022). No measured shift was compared for Ge.", "limits": "There is no silicon channel, gate metal or fixed charge, and the layer was put at the interface by hand. The potentials have no explicit long-range electrostatics. PET-MAD's energies favour large dipoles more than r²SCAN's do, so it probably exaggerates differences between layers. The slab's free faces can set its gap. The melt's height is fixed by an assumed volume for each oxide, which the added thickness mostly repeats.", "note": "This is one small glass. Its step scatters from glass to glass by 0.6 to 1.2 V, depending on the layer, so only the mean of many is a prediction. A state's shares are as the DFT code divides it among the atoms, and another division would give other shares.", "zero_of_the_shifts": "The blank only adds HfO₂ to HfO₂, which should shift nothing, yet its vacuum step lies 0.26 ± 0.05 V from that of the stack with no layer, for an unknown cause. So the zero of these shifts is unsure by about that much, and those from the blank were mostly more negative than the measured ones.", "threshold_shift_of_all_cells_V": {"mean": 0.237, "standard_error": 0.084, "cells": 124, "mean_from_the_stack_with_no_layer": 0.502}, "r2SCAN": {"vacuum_step_hafnia_less_silica_eV": -2.197, "slab_gap_eV": 3.819, "highest_filled_state_shares": {"O": 0.94, "Si": 0.0, "Hf": 0.05, "Al": 0.0, "Ge": 0.0}, "lowest_empty_state_shares": {"O": 0.4, "Si": 0.0, "Hf": 0.6, "Al": 0.0, "Ge": 0.0}, "threshold_shift_V": 0.253, "largest_force_left_eV_per_angstrom": 0.072, "dopants": {"Al": {"effective_coordination_number": 4.02, "oxygen_bond_angstrom": 1.776, "share_of_its_oxygens_on_Si": 0.21, "share_of_its_oxygens_on_Hf": 0.57}, "Ge": {"effective_coordination_number": 3.96, "oxygen_bond_angstrom": 1.736, "share_of_its_oxygens_on_Si": 0.47, "share_of_its_oxygens_on_Hf": 0.27}}, "Si_O_Si_bridges": 42, "oxygens_on_one_Si": 12, "O_O_bonds": 0}, "structure_from_the_learned_potentials": {"cell_angstrom": [10.5, 10.5, 29.0], "elements": "O O O O O Si Si O Si Si Si Si O O O O O O Si O O O Si O Si Si O Si Si O O O O O O Si O O O O Si O O O O Si Si Si O O O Si Si Si O O O O O O O Si O O O Si O O Si Si O O Hf Hf O Hf Hf O Hf O O O O O Hf O O O O Hf O O Hf Hf Hf Hf Hf O Hf O O Hf Hf O O O O O O O O Hf O O Hf O Hf O O O O O Hf O O Hf O O O O O Hf O O O O Hf O Hf O O O Hf O O O O O Al Al Al O Ge Ge Ge O O Al O O O O O O O Ge", "tags": "1110001010101101001111000100110001011100111010110101001111011100011100002121211222111211111221211111222121112222222222212111111221222111211212221111111111111111111111", "positions_angstrom": [[9.635, 9.704, 10.393], [10.242, 8.196, 8.31], [0.922, 7.804, 15.123], [3.056, 2.138, 5.338], [9.836, 2.84, 7.631], [6.588, 8.017, 8.588], [7.378, 8.749, 16.321], [6.633, 6.939, 7.384], [2.777, 8.194, 9.392], [5.746, 5.693, 6.896], [6.316, 3.536, 11.275], [9.728, 3.36, 6.077], [9.257, 6.588, 10.256], [6.061, 0.743, 13.335], [7.892, 8.933, 8.433], [4.6, 1.508, 16.896], [4.562, 0.267, 6.506], [6.863, 2.815, 7.571], [7.748, 6.426, 10.899], [2.64, 2.398, 11.365], [7.37, 2.534, 12.008], [6.668, 7.264, 10.008], [1.737, 2.535, 6.172], [1.404, 1.349, 7.248], [3.181, 6.99, 6.751], [0.067, 6.974, 9.349], [0.522, 5.616, 8.58], [4.098, 9.515, 7.372], [9.92, 10.151, 11.928], [4.277, 10.036, 14.798], [2.936, 9.624, 8.524], [5.341, 8.984, 8.262], [10.031, 4.957, 6.202], [10.003, 10.277, 15.741], [1.696, 6.51, 6.35], [1.028, 2.187, 11.196], [3.805, 8.272, 10.604], [0.022, 8.884, 12.698], [3.284, 7.019, 8.386], [5.412, 4.876, 8.257], [4.485, 0.523, 13.493], [0.607, 1.864, 9.684], [7.154, 4.903, 10.989], [1.871, 3.975, 6.941], [4.94, 3.681, 12.141], [6.883, 3.196, 5.976], [0.931, 4.525, 12.994], [3.492, 3.104, 12.58], [3.531, 8.483, 6.25], [2.531, 4.265, 13.175], [0.426, 2.668, 5.216], [3.861, 8.678, 12.144], [5.512, 3.273, 8.371], [0.095, 1.511, 8.204], [0.447, 0.919, 12.039], [7.794, 7.071, 12.39], [1.377, 7.663, 10.075], [0.396, 3.601, 11.747], [6.562, 4.777, 5.847], [3.724, 10.299, 12.271], [8.477, 0.12, 12.512], [9.329, 9.441, 8.83], [9.449, 0.382, 8.106], [4.343, 6.039, 6.171], [8.344, 2.953, 5.369], [7.54, 1.307, 13.07], [5.753, 2.863, 9.903], [3.766, 6.521, 18.139], [0.892, 5.282, 7.042], [4.426, 1.811, 6.129], [4.299, 2.592, 7.552], [5.72, 2.302, 5.281], [7.384, 1.828, 23.354], [0.155, 2.611, 19.734], [2.131, 0.685, 23.773], [0.437, 8.118, 19.69], [3.883, 1.835, 23.353], [5.67, 9.565, 19.96], [8.893, 1.078, 16.543], [2.128, 5.938, 23.781], [0.381, 3.088, 21.774], [9.131, 8.378, 23.722], [5.386, 8.465, 12.602], [0.771, 8.845, 17.805], [3.929, 2.856, 19.737], [5.636, 0.685, 23.776], [6.502, 8.681, 17.757], [2.739, 7.915, 12.998], [2.312, 4.289, 20.122], [7.436, 2.714, 19.703], [2.215, 1.751, 19.423], [0.379, 5.614, 21.966], [3.879, 7.088, 23.351], [1.584, 0.187, 18.245], [9.132, 9.746, 22.244], [5.764, 5.476, 18.476], [7.264, 8.14, 19.659], [5.646, 4.183, 20.18], [9.14, 5.13, 18.088], [7.163, 10.388, 16.224], [9.129, 5.936, 23.784], [0.38, 1.831, 23.354], [5.632, 9.75, 22.248], [5.519, 1.648, 19.586], [5.631, 5.941, 23.78], [2.057, 9.537, 20.006], [0.619, 6.092, 12.798], [7.75, 6.418, 18.865], [7.384, 0.363, 21.956], [5.63, 3.127, 23.728], [9.132, 3.123, 23.736], [2.13, 9.752, 22.244], [2.128, 8.38, 23.717], [0.38, 8.34, 21.764], [7.382, 7.086, 23.353], [0.38, 0.367, 21.958], [9.131, 4.496, 22.261], [7.39, 3.086, 21.775], [5.627, 8.381, 23.723], [3.842, 9.69, 17.826], [3.882, 8.34, 21.765], [4.233, 3.949, 18.073], [2.015, 5.475, 18.587], [0.116, 6.328, 18.949], [0.497, 3.91, 18.193], [5.91, 0.231, 18.149], [2.211, 7.012, 19.974], [7.386, 8.335, 21.766], [3.88, 5.613, 21.968], [5.107, 3.651, 15.276], [3.884, 0.366, 21.96], [5.631, 4.501, 22.258], [2.133, 3.126, 23.728], [9.053, 1.667, 20.279], [10.397, 1.157, 18.15], [9.165, 4.164, 20.048], [0.379, 7.088, 23.35], [6.147, 5.918, 16.594], [3.861, 8.085, 19.491], [9.13, 0.68, 23.774], [9.1, 8.99, 20.012], [7.383, 5.612, 21.967], [2.128, 4.499, 22.257], [3.883, 3.088, 21.771], [2.048, 0.658, 16.361], [2.293, 3.901, 16.337], [0.136, 3.923, 14.303], [10.163, 5.511, 16.452], [3.922, 3.266, 16.448], [8.922, 3.53, 14.701], [0.555, 4.006, 16.231], [7.724, 4.704, 14.52], [6.121, 5.022, 15.107], [1.062, 7.684, 13.423], [3.658, 0.124, 16.273], [3.714, 1.934, 13.709], [8.796, 8.138, 16.73], [10.392, 8.644, 16.221], [6.89, 8.157, 14.923], [7.615, 1.226, 18.223], [5.516, 6.992, 19.9], [8.261, 1.899, 14.416], [9.504, 3.002, 16.302], [7.355, 3.99, 18.129], [5.459, 6.02, 13.822], [6.433, 7.397, 13.441]]}, "structure_after_r2SCAN": {"cell_angstrom": [10.5, 10.5, 29.0], "elements": "O O O O O Si Si O Si Si Si Si O O O O O O Si O O O Si O Si Si O Si Si O O O O O O Si O O O O Si O O O O Si Si Si O O O Si Si Si O O O O O O O Si O O O Si O O Si Si O O Hf Hf O Hf Hf O Hf O O O O O Hf O O O O Hf O O Hf Hf Hf Hf Hf O Hf O O Hf Hf O O O O O O O O Hf O O Hf O Hf O O O O O Hf O O Hf O O O O O Hf O O O O Hf O Hf O O O Hf O O O O O Al Al Al O Ge Ge Ge O O Al O O O O O O O Ge", "tags": "1110001010101101001111000100110001011100111010110101001111011100011100002121211222111211111221211111222121112222222222212111111221222111211212221111111111111111111111", "positions_angstrom": [[9.649, 9.684, 10.388], [10.24, 8.189, 8.307], [0.943, 7.804, 15.138], [3.056, 2.138, 5.338], [9.836, 2.84, 7.631], [6.588, 8.017, 8.588], [7.424, 8.734, 16.372], [6.633, 6.939, 7.384], [2.782, 8.194, 9.398], [5.746, 5.693, 6.896], [6.333, 3.53, 11.274], [9.728, 3.36, 6.077], [9.261, 6.581, 10.264], [6.122, 0.707, 13.356], [7.892, 8.933, 8.433], [4.633, 1.515, 16.975], [4.562, 0.267, 6.506], [6.863, 2.815, 7.571], [7.751, 6.427, 10.907], [2.674, 2.369, 11.377], [7.386, 2.53, 12.016], [6.676, 7.268, 10.014], [1.737, 2.535, 6.172], [1.404, 1.349, 7.248], [3.181, 6.99, 6.751], [0.067, 6.973, 9.352], [0.522, 5.616, 8.58], [4.098, 9.515, 7.372], [9.952, 10.123, 11.92], [4.351, 10.047, 14.851], [2.936, 9.624, 8.524], [5.341, 8.984, 8.262], [10.031, 4.957, 6.202], [10.054, 10.264, 15.822], [1.696, 6.51, 6.35], [1.061, 2.157, 11.201], [3.801, 8.278, 10.619], [0.016, 8.838, 12.695], [3.284, 7.019, 8.386], [5.412, 4.876, 8.257], [4.546, 0.509, 13.527], [0.618, 1.874, 9.684], [7.162, 4.902, 10.998], [1.871, 3.975, 6.941], [4.963, 3.68, 12.147], [6.883, 3.196, 5.976], [0.973, 4.496, 13.024], [3.527, 3.077, 12.588], [3.531, 8.483, 6.25], [2.57, 4.232, 13.198], [0.426, 2.668, 5.216], [3.885, 8.657, 12.166], [5.512, 3.273, 8.371], [0.095, 1.511, 8.204], [0.513, 0.86, 12.018], [7.805, 7.057, 12.406], [1.38, 7.658, 10.073], [0.424, 3.553, 11.798], [6.562, 4.777, 5.847], [3.781, 10.277, 12.315], [8.527, 0.13, 12.51], [9.33, 9.438, 8.825], [9.449, 0.382, 8.106], [4.343, 6.039, 6.171], [8.344, 2.953, 5.369], [7.586, 1.308, 13.078], [5.76, 2.864, 9.904], [3.839, 6.529, 18.222], [0.892, 5.282, 7.042], [4.426, 1.811, 6.129], [4.299, 2.592, 7.552], [5.72, 2.302, 5.281], [7.456, 1.82, 23.424], [0.236, 2.608, 19.8], [2.204, 0.676, 23.844], [0.511, 8.118, 19.756], [3.956, 1.826, 23.424], [5.742, 9.567, 20.027], [8.962, 1.069, 16.622], [2.2, 5.93, 23.852], [0.453, 3.08, 21.845], [9.204, 8.369, 23.793], [5.395, 8.4, 12.638], [0.826, 8.838, 17.862], [3.993, 2.852, 19.808], [5.708, 0.676, 23.847], [6.562, 8.673, 17.823], [2.751, 7.913, 13.023], [2.369, 4.281, 20.192], [7.502, 2.71, 19.768], [2.291, 1.735, 19.496], [0.451, 5.605, 22.037], [3.951, 7.08, 23.422], [1.657, 0.18, 18.3], [9.204, 9.737, 22.315], [5.832, 5.485, 18.559], [7.332, 8.15, 19.727], [5.712, 4.18, 20.25], [9.207, 5.151, 18.168], [7.223, 10.376, 16.296], [9.201, 5.928, 23.855], [0.453, 1.822, 23.425], [5.705, 9.741, 22.319], [5.579, 1.649, 19.641], [5.703, 5.932, 23.851], [2.125, 9.529, 20.067], [0.666, 6.065, 12.822], [7.811, 6.428, 18.939], [7.456, 0.354, 22.027], [5.703, 3.118, 23.799], [9.204, 3.114, 23.807], [2.203, 9.743, 22.315], [2.2, 8.371, 23.788], [0.452, 8.331, 21.835], [7.454, 7.077, 23.424], [0.452, 0.358, 22.029], [9.203, 4.487, 22.332], [7.463, 3.077, 21.846], [5.7, 8.372, 23.794], [3.908, 9.684, 17.878], [3.954, 8.332, 21.836], [4.278, 3.957, 18.153], [2.082, 5.475, 18.658], [0.184, 6.329, 19.033], [0.56, 3.905, 18.256], [5.97, 0.236, 18.206], [2.282, 7.005, 20.042], [7.458, 8.326, 21.837], [3.952, 5.604, 22.039], [5.187, 3.633, 15.376], [3.957, 0.358, 22.031], [5.703, 4.492, 22.329], [2.205, 3.117, 23.799], [9.128, 1.678, 20.349], [10.476, 1.151, 18.222], [9.24, 4.165, 20.111], [0.452, 7.079, 23.421], [6.197, 5.919, 16.675], [3.934, 8.082, 19.563], [9.202, 0.671, 23.845], [9.177, 8.983, 20.089], [7.455, 5.604, 22.038], [2.2, 4.49, 22.328], [3.955, 3.08, 21.842], [2.106, 0.632, 16.41], [2.361, 3.905, 16.401], [0.192, 3.93, 14.356], [10.255, 5.514, 16.544], [3.98, 3.273, 16.528], [8.989, 3.495, 14.748], [0.627, 4.004, 16.286], [7.806, 4.694, 14.646], [6.195, 5.005, 15.195], [1.076, 7.668, 13.44], [3.724, 0.118, 16.326], [3.782, 1.926, 13.729], [8.841, 8.113, 16.778], [10.44, 8.622, 16.277], [6.944, 8.167, 14.955], [7.677, 1.227, 18.296], [5.591, 6.998, 19.981], [8.308, 1.89, 14.43], [9.6, 2.967, 16.338], [7.43, 3.99, 18.199], [5.525, 5.987, 13.904], [6.467, 7.373, 13.491]]}, "run_times": ["melt and quench of 2 cells with the learned potential PET-MAD, 64 runs (166 atoms): 2,075 to 5,449 s each on 4 vCPUs (AMD EPYC, Intel Xeon).", "r²SCAN relaxation, 128 runs (166 atoms): 101 to 726 s each on 16 vCPUs (AMD EPYC, Intel Xeon).", "HSE06 single point, 4 runs (166 atoms): 355 to 490 s each on 16 vCPUs (AMD EPYC)."]}